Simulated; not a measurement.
{"material": "amorphous SiO₂/largely crystalline HfO₂ with an oxide layer of 50% Ge and 50% Rb, at 3.6×10¹⁴ cations/cm²", "family": "thinner and thicker dipole layers between amorphous silica and largely crystalline hafnia", "design": {"dopant": "Rb", "codopant": "Ge", "share": 50, "cations": 4}, "added_cations_1e14_per_cm2": {"Ge": 1.81, "Rb": 1.81}, "method": "Learned potentials made this structure. NEP89 quenched the two films, and PET-MAD relaxed them, and then, with every mass set to 25 u, melted the middle of the stack at 5000 K, held it at 3200 K for 4.5 ps, cooled it to 1400 K in 9 ps and then to 100 K, and relaxed it. r²SCAN at 500 eV (PAW, Γ point, dipole correction) then relaxed it for up to 12 steps, towards 0.12 eV/Å. Atoms tagged 0 stayed where the potentials put them, and those tagged 2 moved as one body. The undoped stacks' and crystalline oxides' values were calculated beforehand in the DFT code, with the same PAW files. A threshold shift is the vacuum step of a blank, which is the same stack with a layer of HfO₂, less this stack's. The blank's layer has as many cations as this one. What HSE06 adds to the blank is taken from a blank with eight. No cell was tested for whether bonds still join the silica to the hafnia.", "check_against_measurements": "At this dose the method failed its check. With La, Al and Y, mean shifts from the blank were 0.165 V off, where predicting no shift gives 0.166, though the three came out in the measured order. From the stack with no layer, which wasn't the check's zero, they were 0.05 V off. The measured values were interpolated or scaled from other doses, and the other elements and quantities are unchecked at this one. No measured shift was compared for Ge. No measured shift was compared for Rb.", "limits": "There is no silicon channel, gate metal or fixed charge, and the layer was put at the interface by hand. The potentials have no explicit long-range electrostatics. PET-MAD's energies favour large dipoles more than r²SCAN's do, so it probably exaggerates differences between layers. The slab's free faces can set its gap. The melt's height is fixed by an assumed volume for each oxide, which the added thickness mostly repeats.", "note": "This is one small glass. Its step scatters from glass to glass by 0.6 to 1.2 V, depending on the layer, so only the mean of many is a prediction. A state's shares are as the DFT code divides it among the atoms, and another division would give other shares.", "zero_of_the_shifts": "The blank only adds HfO₂ to HfO₂, which should shift nothing, yet its vacuum step lies 0.21 ± 0.05 V from that of the stack with no layer, for an unknown cause. So the zero of these shifts is unsure by about that much, and those from the blank were mostly more negative than the measured ones.", "threshold_shift_of_all_cells_V": {"mean": -0.811, "standard_error": 0.086, "cells": 125, "mean_from_the_stack_with_no_layer": -0.596}, "r2SCAN": {"vacuum_step_hafnia_less_silica_eV": -0.518, "slab_gap_eV": 3.733, "highest_filled_state_shares": {"O": 0.96, "Si": 0.0, "Hf": 0.04, "Rb": 0.0, "Ge": 0.0}, "lowest_empty_state_shares": {"O": 0.53, "Si": 0.01, "Hf": 0.24, "Rb": 0.01, "Ge": 0.21}, "threshold_shift_V": -0.857, "largest_force_left_eV_per_angstrom": 0.114, "dopants": {"Ge": {"effective_coordination_number": 4.78, "oxygen_bond_angstrom": 1.852, "share_of_its_oxygens_on_Si": 0.0, "share_of_its_oxygens_on_Hf": 1.0}, "Rb": {"effective_coordination_number": 5.81, "oxygen_bond_angstrom": 2.928, "share_of_its_oxygens_on_Si": 0.33, "share_of_its_oxygens_on_Hf": 0.75}}, "Si_O_Si_bridges": 47, "oxygens_on_one_Si": 2, "O_O_bonds": 0}, "structure_from_the_learned_potentials": {"cell_angstrom": [10.5, 10.5, 28.0], "elements": "O O O O Si O O Si O O O Si O O Si O O Si O O O O O O O O O O Si O Si O Si O O Si O Si O O O O Si O Si O O Si O O Si Si Si O O Si O O O O O Si Si O Si Si O Si Si Si O O O O O O O O O O Hf Hf Hf Hf Hf O Hf O O Hf Hf O O O O O O O O Hf O O O Hf Hf O Hf O O Hf Hf O Hf O O Hf O O O O O O Hf O O Hf Hf Hf O O Hf Hf Hf O Hf O O O O O O O O O Rb Ge Rb O O Ge O O O", "tags": "010000101011000010001100101101100111011101101010101010001111111000110110212121212221211122121222221122121221111222212111122112112111222211111221111111111", "positions_angstrom": [[1.927, 1.31, 7.677], [9.946, 3.989, 16.005], [3.949, 4.829, 5.906], [0.362, 1.265, 5.556], [1.901, 1.433, 6.044], [4.692, 8.739, 5.422], [7.043, 6.559, 12.318], [2.369, 4.428, 6.036], [1.157, 2.232, 12.162], [0.579, 6.617, 7.48], [8.467, 9.84, 9.693], [5.905, 5.6, 11.662], [9.398, 4.539, 7.257], [5.057, 4.369, 8.106], [8.849, 8.543, 6.101], [2.846, 0.21, 5.53], [0.939, 9.507, 12.225], [0.757, 1.27, 8.793], [10.086, 7.746, 5.38], [2.122, 8.178, 5.901], [9.357, 0.964, 11.53], [9.601, 6.282, 11.933], [7.41, 8.107, 5.468], [7.438, 3.297, 8.482], [5.354, 2.846, 10.165], [5.612, 6.641, 6.715], [4.884, 7.918, 9.554], [2.554, 8.214, 10.67], [5.364, 5.053, 6.676], [9.491, 3.653, 11.526], [4.812, 2.95, 11.692], [6.166, 9.104, 7.54], [8.04, 3.655, 7.005], [3.357, 3.528, 11.937], [0.029, 5.215, 9.598], [9.08, 8.398, 9.234], [9.86, 1.13, 7.989], [10.308, 2.25, 11.291], [1.877, 3.626, 14.27], [0.397, 2.475, 9.781], [2.357, 2.89, 5.482], [8.176, 7.29, 10.009], [8.339, 7.248, 11.621], [6.804, 4.389, 6.194], [1.931, 3.57, 12.678], [1.598, 4.3, 7.491], [4.698, 9.183, 11.874], [5.981, 8.136, 6.232], [4.793, 1.374, 12.119], [1.528, 5.65, 5.281], [5.351, 0.063, 11.299], [9.491, 1.085, 6.402], [6.12, 3.914, 9.228], [8.904, 10.156, 5.95], [3.611, 9.394, 7.728], [0.962, 7.053, 5.962], [5.739, 4.132, 12.416], [1.226, 4.894, 12.005], [0.068, 8.3, 9.884], [1.246, 0.043, 9.777], [6.426, 5.195, 10.174], [8.383, 10.198, 11.266], [4.111, 7.923, 10.989], [8.875, 8.168, 7.676], [4.966, 9.235, 8.619], [0.256, 5.11, 7.995], [4.516, 6.483, 11.655], [10.332, 5.033, 11.194], [3.306, 9.262, 6.128], [1.215, 9.172, 10.679], [5.148, 10.488, 9.673], [8.444, 2.309, 6.182], [2.569, 6.584, 22.657], [2.613, 0.6, 19.02], [2.565, 1.335, 22.66], [4.499, 0.292, 16.974], [6.066, 9.024, 22.716], [7.733, 5.437, 17.172], [4.314, 1.374, 20.706], [7.57, 3.041, 17.012], [9.567, 5.213, 21.186], [4.317, 2.627, 22.29], [0.818, 7.876, 22.287], [0.714, 2.408, 15.52], [7.816, 7.877, 22.287], [10.007, 1.257, 16.81], [0.919, 6.731, 18.555], [9.408, 0.196, 19.078], [7.816, 1.377, 20.705], [0.817, 2.626, 22.288], [0.663, 1.29, 18.506], [2.567, 9.024, 22.719], [0.916, 9.888, 17.606], [0.818, 4.098, 20.899], [0.813, 1.375, 20.704], [2.567, 3.776, 22.717], [9.566, 6.581, 22.658], [7.814, 6.626, 20.703], [4.087, 3.161, 17.494], [2.725, 9.567, 16.737], [6.065, 6.583, 22.657], [9.567, 3.772, 22.711], [4.476, 8.275, 16.924], [2.569, 10.463, 21.191], [9.418, 9.647, 17.011], [6.066, 1.334, 22.66], [6.067, 5.213, 21.186], [7.582, 0.28, 16.965], [9.602, 5.428, 18.884], [7.921, 6.94, 18.502], [4.398, 1.465, 18.593], [7.816, 9.35, 20.9], [6.067, 10.463, 21.19], [9.567, 9.021, 22.711], [6.067, 3.775, 22.714], [7.835, 1.584, 18.525], [4.315, 6.624, 20.7], [7.716, 8.288, 16.973], [6.096, 7.965, 18.892], [1.594, 2.931, 17.525], [6.02, 5.479, 19.095], [4.316, 4.097, 20.9], [4.316, 7.875, 22.288], [9.884, 9.218, 15.156], [2.014, 0.738, 15.533], [7.817, 2.627, 22.288], [6.072, 9.407, 17.449], [5.95, 4.197, 17.623], [4.317, 9.348, 20.901], [2.658, 5.309, 19.112], [0.874, 10.068, 14.186], [4.311, 6.95, 18.51], [9.568, 10.462, 21.188], [0.821, 9.349, 20.901], [2.567, 5.212, 21.187], [7.816, 4.099, 20.898], [6.052, 0.178, 19.072], [9.463, 2.853, 18.754], [6.081, 2.696, 18.957], [9.792, 7.889, 18.24], [4.279, 5.479, 17.078], [9.567, 1.33, 22.66], [0.816, 6.624, 20.703], [10.338, 1.32, 14.163], [0.371, 6.38, 14.599], [9.079, 4.135, 17.5], [7.655, 1.746, 14.426], [2.516, 7.946, 18.482], [6.916, 0.193, 11.692], [2.706, 4.41, 17.519], [1.48, 5.627, 16.974], [2.125, 8.714, 15.112], [8.6, 8.792, 12.111]]}, "structure_after_r2SCAN": {"cell_angstrom": [10.5, 10.5, 28.0], "elements": "O O O O Si O O Si O O O Si O O Si O O Si O O O O O O O O O O Si O Si O Si O O Si O Si O O O O Si O Si O O Si O O Si Si Si O O Si O O O O O Si Si O Si Si O Si Si Si O O O O O O O O O O Hf Hf Hf Hf Hf O Hf O O Hf Hf O O O O O O O O Hf O O O Hf Hf O Hf O O Hf Hf O Hf O O Hf O O O O O O Hf O O Hf Hf Hf O O Hf Hf Hf O Hf O O O O O O O O O Rb Ge Rb O O Ge O O O", "tags": "010000101011000010001100101101100111011101101010101010001111111000110110212121212221211122121222221122121221111222212111122112112111222211111221111111111", "positions_angstrom": [[1.927, 1.31, 7.677], [9.779, 3.948, 15.926], [3.949, 4.829, 5.906], [0.362, 1.265, 5.556], [1.901, 1.433, 6.044], [4.692, 8.739, 5.422], [7.0, 6.562, 12.307], [2.369, 4.428, 6.036], [1.12, 2.225, 12.133], [0.579, 6.617, 7.48], [8.399, 9.835, 9.665], [5.866, 5.593, 11.66], [9.398, 4.539, 7.257], [5.057, 4.369, 8.106], [8.849, 8.543, 6.101], [2.846, 0.21, 5.53], [0.887, 9.496, 12.203], [0.757, 1.27, 8.793], [10.086, 7.746, 5.38], [2.122, 8.178, 5.901], [9.322, 0.967, 11.451], [9.562, 6.285, 11.906], [7.41, 8.107, 5.468], [7.438, 3.297, 8.482], [5.338, 2.839, 10.16], [5.612, 6.641, 6.715], [4.87, 7.916, 9.546], [2.529, 8.216, 10.653], [5.364, 5.053, 6.676], [9.451, 3.654, 11.484], [4.768, 2.949, 11.677], [6.166, 9.104, 7.54], [8.04, 3.655, 7.005], [3.313, 3.527, 11.918], [0.026, 5.226, 9.59], [9.044, 8.403, 9.234], [9.86, 1.13, 7.989], [10.274, 2.254, 11.26], [1.807, 3.596, 14.256], [0.4, 2.488, 9.762], [2.357, 2.89, 5.482], [8.137, 7.285, 9.99], [8.293, 7.247, 11.604], [6.804, 4.389, 6.194], [1.888, 3.556, 12.667], [1.598, 4.3, 7.491], [4.673, 9.178, 11.858], [5.981, 8.136, 6.232], [4.73, 1.371, 12.095], [1.528, 5.65, 5.281], [5.315, 0.065, 11.292], [9.491, 1.085, 6.402], [6.115, 3.905, 9.23], [8.904, 10.156, 5.95], [3.611, 9.394, 7.728], [0.962, 7.053, 5.962], [5.69, 4.128, 12.411], [1.181, 4.885, 12.0], [0.035, 8.311, 9.868], [1.241, 0.039, 9.764], [6.412, 5.182, 10.182], [8.334, 10.207, 11.236], [4.084, 7.918, 10.974], [8.875, 8.168, 7.676], [4.966, 9.235, 8.619], [0.256, 5.11, 7.995], [4.479, 6.476, 11.635], [10.297, 5.034, 11.18], [3.306, 9.262, 6.128], [1.187, 9.17, 10.666], [5.134, 10.49, 9.664], [8.444, 2.309, 6.182], [2.388, 6.536, 22.591], [2.441, 0.542, 18.934], [2.384, 1.287, 22.594], [4.345, 0.25, 16.918], [5.886, 8.976, 22.65], [7.554, 5.386, 17.115], [4.133, 1.326, 20.64], [7.397, 2.99, 16.948], [9.387, 5.165, 21.12], [4.136, 2.579, 22.224], [0.638, 7.828, 22.222], [0.57, 2.374, 15.466], [7.635, 7.829, 22.221], [9.863, 1.202, 16.716], [0.734, 6.681, 18.499], [9.225, 0.155, 19.004], [7.636, 1.329, 20.639], [0.637, 2.578, 22.222], [0.485, 1.24, 18.438], [2.387, 8.976, 22.653], [0.728, 9.831, 17.551], [0.638, 4.05, 20.834], [0.632, 1.327, 20.638], [2.387, 3.728, 22.651], [9.385, 6.533, 22.592], [7.634, 6.578, 20.637], [3.898, 3.114, 17.444], [2.564, 9.528, 16.726], [5.885, 6.535, 22.592], [9.387, 3.724, 22.645], [4.298, 8.227, 16.876], [2.389, 10.415, 21.125], [9.242, 9.589, 16.954], [5.886, 1.286, 22.594], [5.886, 5.165, 21.121], [7.418, 0.23, 16.912], [9.428, 5.375, 18.817], [7.74, 6.884, 18.438], [4.224, 1.419, 18.531], [7.636, 9.302, 20.834], [5.886, 10.415, 21.124], [9.387, 8.973, 22.645], [5.887, 3.727, 22.648], [7.649, 1.539, 18.471], [4.134, 6.576, 20.635], [7.54, 8.227, 16.906], [5.922, 7.925, 18.835], [1.405, 2.898, 17.481], [5.835, 5.442, 19.019], [4.136, 4.049, 20.834], [4.136, 7.827, 22.222], [9.719, 9.194, 15.09], [1.862, 0.709, 15.51], [7.637, 2.579, 22.222], [5.904, 9.352, 17.391], [5.766, 4.151, 17.558], [4.136, 9.3, 20.835], [2.478, 5.252, 19.048], [0.739, 10.038, 14.176], [4.138, 6.902, 18.449], [9.388, 10.414, 21.122], [0.64, 9.301, 20.835], [2.387, 5.164, 21.121], [7.636, 4.051, 20.833], [5.878, 0.137, 19.009], [9.289, 2.801, 18.675], [5.899, 2.661, 18.885], [9.609, 7.837, 18.187], [4.1, 5.439, 17.012], [9.387, 1.282, 22.594], [0.635, 6.576, 20.637], [10.223, 1.31, 14.071], [0.389, 6.355, 14.522], [8.902, 4.083, 17.42], [7.564, 1.714, 14.447], [2.334, 7.896, 18.426], [6.878, 0.213, 11.681], [2.527, 4.373, 17.447], [1.302, 5.59, 16.916], [1.966, 8.671, 15.101], [8.547, 8.798, 12.076]]}, "run_times": ["melt and quench of 2 cells with the learned potential PET-MAD, 64 runs (153 atoms): 1,929 to 5,661 s each on 4 vCPUs (AMD EPYC, Intel Xeon).", "r²SCAN relaxation, 128 runs (153 atoms): 96 to 841 s each on 16 vCPUs (AMD EPYC, Intel Xeon).", "HSE06 single point, 4 runs (153 atoms): 446 to 728 s each on 16 vCPUs (AMD EPYC, Intel Xeon)."]}